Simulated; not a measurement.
{"formula": "FePd2O6", "space_group": "P-31m", "property": "band gap and magnetic moments under pressure", "method": {"name": "r²SCAN+rVV10, from cells of slightly less and more volume with the shape and atoms relaxed, at 0 K", "program": "dft", "known_error": "In our tests of r²SCAN on nine mostly stiff crystals without moments, the gap's dE/d ln V was on average 1.0 eV from the measured one and its dE/dP 7 meV per GPa, though a soft crystal's error per GPa can be many times that, and those tests say nothing of a magnet's slopes."}, "notes": ["Its molecules, chains or layers are only weakly bound to one another, so the modulus, and any slope per GPa, is rough.", "The remaining notes are on the crystal's structure and ground state.", "Without a U, the gap in r²SCAN+rVV10 of a compound with moments on an open d shell can be several times too narrow.", "r²SCAN+rVV10 can choose the wrong magnetic order, or give one to a crystal that really has none."], "caution": "The crystal's structure or ground state is in some doubt; see the notes after the results.", "structure": {"cell": {"a": 5.211, "c": 4.246}, "sites": [["Fe", "1a", 0, 0, 0], ["Pd", "2c", "1/3", "2/3", 0], ["O", "6k", 0.3254, 0, 0.2256]], "relaxed_in": "r²SCAN+rVV10", "starting_structure": "a calculated one from the Alexandria database"}, "values": {"gap_slope_with_pressure_meV_per_GPa": -54.8, "gap_slope_with_log_volume_eV": 2.45, "least_direct_gap_slope_with_log_volume_eV": 1.83, "log_moment_slope_with_log_volume": 0.11, "hydrostatic_bulk_modulus_GPa": 44.7}, "ground_state": {"method": "r²SCAN+rVV10", "program": "dft", "energy_above_hull_meV_per_atom": 122, "band_gap_eV": 0.23, "magnetic_order": "antiferromagnetic"}, "notes_on_the_results": {"notes": ["With 1% less and more volume (steps of 0.01 in ln V), and the shape and atoms relaxed, in the same magnetic order, the pressure changes by +0.48 and −0.42 GPa, which is a bulk modulus of 44.7 GPa. Each 1% of volume changes a by 0.05% and c by 0.90%.", "The r²SCAN+rVV10 gap changes by −25 meV when squeezed and by +24 meV when stretched, so dE/d ln V is 2.45 eV and dE/dP is −54.8 meV per GPa.", "The least direct gap changes by −19 meV when squeezed and by +18 meV when stretched, so its dE/d ln V is 1.83 eV and its dE/dP is −41.0 meV per GPa.", "The integral of the spin density's size, which is 0.48 μB per atom, changes by −0.11% when squeezed and by +0.11% when stretched, so d ln m/d ln V is 0.11.", "The remaining notes are on the crystal's structure and ground state.", "In its magnetic order, a distortion strains the crystal by up to 1.8% and shifts atoms by up to 0.07 Å, which is averaged out in the structure that is given."]}, "run_times": {"this_property": ["r²SCAN+rVV10 relaxation in a fixed cell, 9 runs (18 atoms, 180 k-points, spin-polarised): from 9 s (2 steps) to 32 s (6 steps) on 16 vCPUs (AMD EPYC), summing to 2.9 min.", "r²SCAN+rVV10 single point with band energies, 3 runs (18 atoms, 180 k-points, bands at 176 k-points, spin-polarised): 14 to 28 s each on 16 vCPUs (AMD EPYC), summing to 66 s.", "Together these used 65 vCPU-minutes."]}}